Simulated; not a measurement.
{"formula": "YRhAl", "space_group": "P-62m", "property": "optical response and colour of a metal", "method": {"name": "r²SCAN", "program": "dft", "known_error": "In our tests on 21 metals, its reflectance near 633 nm missed the measured one by 4 percentage points in the median, but by 19 to 28 in copper, TiN and AuAl₂, and in an earlier test by 38 in VN."}, "notes": ["The spectrum is that of independent particles, without local fields or spin–orbit coupling. The free electrons' damping isn't calculated, but taken as 0.1 eV. The transitions between bands are smeared by 0.1 eV, and their lifetimes, which would smooth peaks and dips, are left out.", "A reflectance is a flat surface's at normal incidence, and the colour is that of its mirror reflection in daylight. They and ε are means over polarisations. The film is free-standing and has that mean ε, and the sunlight is AM1.5G. The sphere is far smaller than the wavelength, and a value for a range is a mean over photon energy. The dip is the lowest clear local minimum from 390 to 750 nm, and its place is only rough.", "The lowest plasmon is taken as the first energy at which ε₁ rises through zero with an ε₂ under 2, or under 5 if that zero is sharp. The strongest peak of energy loss can lie far higher. Over 8 eV ε₁ often grazes zero, so the plasmon can be many eV wide, and another zero could have counted. Its energy hasn't been tested against measurement."], "caution": "The crystal's structure or ground state is in some doubt; see the notes after the results.", "values": {"unscreened_plasma_energy_of_free_electrons_eV": 3.52, "least_unscreened_plasma_energy_over_polarisations_eV": 2.88, "polarisation_of_plasmon_and_onset": "along c", "lowest_plasmon_eV": 15.15, "interband_onset_eV": null, "reflectance_percent": {"450 nm": 57, "550 nm": 45, "633 nm": 48, "650 nm": 50}, "permittivity_at_633_nm": {"ε1": 1.6, "ε2": 14}, "dip_in_reflectance": {"wavelength_nm": 540, "reflectance_percent": 45}, "interband_ε2": {"0.5 eV": 76, "0.75 eV": 63, "1 eV": 37, "1.25 eV": 32, "1.5 eV": 21, "2 eV": 15, "3 eV": 14, "5 eV": 7.6}, "colour_CIELAB": {"L*": 74, "a*": 6, "b*": -9, "C*": 11}, "sunlight_absorbed_by_an_opaque_piece_percent": 40, "daylight_through_a_10_nm_film_percent": 28, "width_of_hyperbolic_range_eV": 0.0, "absorption_of_a_small_sphere_in_water_um2_per_um3": {"400 to 700 nm": 15, "700 to 1350 nm": 5.6}, "mean_interband_ε2_from_800_to_2500_nm": 44}, "structure": {"cell": {"a": 7.07, "c": 3.966}, "sites": [["Y", "3f", 0.4156, 0, 0], ["Rh", "1a", 0, 0, 0], ["Rh", "2d", "1/3", "2/3", 0.5], ["Al", "3g", 0.7619, 0, 0.5]], "relaxed_in": "r²SCAN", "starting_structure": "a calculated one from the Alexandria database"}, "ground_state": {"method": "r²SCAN", "program": "dft", "energy_above_hull_meV_per_atom": 37, "magnetic_order": "none"}, "notes_on_the_results": {"notes": ["The free electrons' plasma energy is 3.52 eV (2.9 across c and 4.5 along c). The plasmon is given for light polarised along c, where the crystal conducts best. That polarisation's ε₁ first rises through zero at 1.30 eV, but with an ε₂ of 14 that is too damped to count as a plasmon. The lowest zero that is sharp, or has little loss, is the plasmon at 15.15 eV.", "Up to 8 eV, the mean ε₂ of the transitions between bands has a local peak of 21 at 2.7 eV. For light polarised along c, the ε₂ of the transitions between bands is already over 1 at 0.3 eV, the lowest energy that is looked at, so no onset is given. A clear window, in which it stays under 1 just above the plasmon, is looked for only where the plasmon lies under 5 eV.", "At 633 nm, by axis, ε is −2.1 + 10i across c and 9.1 + 21i along c. Depending on the polarisation, it reflects 48% across c and 50% along c, a contrast of 3 points by the unrounded values.", "Between 0.5 and 5 eV, a small sphere of it in water absorbs with its most prominent peak at 1.90 eV, where its cross-section for each volume is 16 μm² per μm³ and ε is −3.9 + 9.9i for the polarisation that absorbs most. By 5 eV that cross-section has risen further, to 68. The sphere's plasmon needs ε₁ near −3.5 and a small ε₂.", "From 1.30 eV to 2.09 eV, ε₁ is negative for one polarisation and positive for another, and that is the widest of several such stretches. But to count as hyperbolic it has to be larger in size than ε₂ in both, and no such range is 0.05 eV wide. Within that stretch it comes nearest at 1.87 eV, where ε is −5.1 + 9.9i across c and 9.0 + 18i along c.", "The remaining notes are on the crystal's structure and ground state.", "The crystal lies 37 meV per atom above another structure of this formula, one built by analogy with a form of HoRhAl, in space group Pnma."]}, "run_times": {"this_property": ["r²SCAN single point with independent-particle optics (9 atoms, 396 k-points, 130 bands, k·p interpolation between the k-points): 51 s on 4 vCPUs (AMD EPYC)."]}}